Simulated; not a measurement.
{"film": "amorphous In–Zn oxide (In:Zn = 1:1)", "defect": "one added H", "method": "Plane-wave PAW DFT in VASP 6.6.1, with the potentials In_d, Ga_d_GW, Zn, O and H, at 450 eV, in a periodic amorphous cell of about 72 metal atoms, made self-consistent at the one k-point (¼, ¼, ¼). Each run begins with a rough one in PBEsol, which in a charged cell gives a BRMIX warning, as it starts from neutral atoms. Every run is a single point at a structure that r²SCAN relaxed in our DFT code, in a cell that a learned potential had quenched. A defect's structure is a minimum from a search about one site. It needn't be the lowest there, nor its charge the stable one. The cell has one defect for about 100 O, and a uniform background cancels any charge. Its O are matched to the perfect film's by the least movement, which also names any vacant site, and a distance from the defect is from the nearest of that site and its H. r²SCAN and LAK are meta-GGAs, and HSE06 is a screened hybrid. A quadrupole coupling, as NMR sees it, is C_Q = eQV_zz/h, where V_zz is the largest principal value in size of the electric field gradient at the nucleus, with the atoms at rest and no spin. η is that tensor's asymmetry, from 0 to 1, and near 1 the sign of C_Q means little. Q is 2.85783 for ²H, −25.58 for ¹⁷O, 772 for ¹¹⁵In, 107 for ⁷¹Ga and 122 for ⁶⁷Zn, in mb (Pyykkö, Mol. Phys. 116, 1328, 2018), the last good to 8%. The cores are frozen, so their polarisation is left out. The atoms described are any H, any hydroxyl's O, the nearest metal to any H on metal and, where electrons are trapped, the nearby metal or pair of metals whose spheres gain most s electrons in r²SCAN. Beside an H, those must also match the metals that hold the electrons in our DFT code. If that leaves no O or no metal, the most changed one is added, which is that within 4 Å whose 1s level the defect moves most, up or down. In, Ga and Zn count as bonded to O within 2.65, 2.35 and 2.5 Å, and to H within 2.45, 2.2 and 2.25, and H to O within 1.3.", "film's_making": "The film is modelled by 7 cubic, periodic and stoichiometric cells of 162 atoms, with no surface and no hydrogen of their own. A learned potential cooled each from a melt, at 10 K/ps from 1,900 to 700 K, at no pressure. 5 more of this film's cells were dropped for beginning to crystallise. r²SCAN relaxed the cells to zero pressure, though a cube keeps a shear stress of about 1 GPa, and aged them: it put a vacancy (neutral, and +2) or a proton at each O, or a hydride beside each metal atom, relaxed, undid that and relaxed again, and kept any form that was over 0.04 eV lower with no O–O or metal–metal bond. A wider search can still find lower ones. A sputtered or ALD film isn't made so, and its structure may differ.", "known_errors": "Against PySCF's r²SCAN with all electrons in 11 small molecules, the gradients at In, Ga and Zn were on average 10 to 12% too small with the usual potentials, and 2 to 4% with semicore ones, which free the next s and p shells. With either they were about 4% too small at O, and 3% too large at H. In four cells of amorphous InGaZnO₄, semicore potentials raised In's by 10%, Ga's by 9% and Zn's by 4%. No value here is corrected for that. In five defects' cells with the usual potentials, a cutoff of 600 eV or four k-points moved an element's in r²SCAN by under 1% on average. No larger cell was tried, and no second code has repeated a film.", "lab_check": "Against seven measured couplings of Zn, Ga and O in crystalline oxides and hydroxides, r²SCAN's median miss was 20%, which misses our bar of 15%, LAK's 20% and HSE06's 18%. r²SCAN's were 20 to 26% too small at three Ga, 43% at the one Zn, and up to 17% too large at three O. With semicore potentials, which we tried afterwards, its median miss was 18%. We found none at In or H, or in a film.", "series": "Quadrupole couplings: added H atoms in amorphous In–Zn oxide (In:Zn = 1:1)", "cell": {"name": "cell 3, site 123", "atoms_with_no_defect": "In36 Zn36 O90", "side_Å": 12.68, "film's_density_g/cm³": 6.32}, "charge": "−1", "hydrogen_is": "a hydroxyl", "atoms_within_4_Å_of_the_defect_or_described_below,_by_their_numbers_in_this_cell,_xyz_in_Å": "H 162: 0.00 0.00 0.00; O 125: -0.89 0.35 -0.27; O 82: 1.52 -0.15 0.68; Zn 49: 0.92 0.75 -2.22; Zn 57: 0.05 -2.15 -1.32; Zn 40: 1.85 1.76 0.33; In 13: 0.63 -0.96 2.33; In 28: -1.55 1.63 1.38; O 91: 1.59 -1.18 -1.79; Zn 51: -2.65 -0.64 -0.39; O 123: 1.01 2.50 -1.36; O 142: -1.81 -1.97 -1.59; O 118: 0.29 2.78 1.40; O 128: -0.81 0.41 3.06; O 83: -0.81 0.78 -3.16; O 122: -3.07 0.10 1.40; In 6: 3.30 -0.89 -0.29; O 133: -2.10 2.86 -0.41; Zn 38: -1.80 2.16 -2.22; O 76: 3.60 1.18 -0.78; In 10: -1.42 -3.04 2.02", "about_this_form": ["Its H is bonded as at charge +1, and metals nearby trap the two further electrons. Except in Ga-rich films with no In, such forms nearly always lie over their site's form at +1 in HSE06, even with the Fermi level at the conduction edge."], "nuclei": [{"nucleus": "²H of atom 162", "is": "a hydroxyl's H", "neighbours_(and_how_many_O_each_metal_has)": "nearest O at 0.993 and 1.67 Å; its O has Zn at 2.02 Å (4 O), In at 2.19 Å (6 O)", "C_Q_MHz": {"r²SCAN": 0.206, "LAK": 0.203, "HSE06": 0.207}, "η": {"r²SCAN": 0.03, "LAK": 0.03, "HSE06": 0.03}}, {"nucleus": "¹⁷O of atom 125", "is": "a hydroxyl's O", "neighbours_(and_how_many_O_each_metal_has)": "Zn at 2.02 Å (4 O), In at 2.19 Å (6 O); H at 0.993 Å", "from_the_defect_Å": 0.99, "in_the_perfect_film": "Zn at 1.97 Å (4 O), In at 2.08 Å (5 O), Zn at 2.16 Å (4 O), In at 2.23 Å (5 O)", "moved_from_there_Å": 2.26, "in_the_perfect_film_in_r²SCAN": {"C_Q_MHz": -1.83, "η": 0.25}, "C_Q_MHz": {"r²SCAN": -5.62, "LAK": -5.89, "HSE06": -5.67}, "η": {"r²SCAN": 0.53, "LAK": 0.47, "HSE06": 0.55}}, {"nucleus": "¹¹⁵In of atom 10", "is": "a metal with a share of the trapped electrons", "neighbours": "O at 2.16, 2.17 and 2.17 Å; nearest metal In at 2.93 Å", "from_the_defect_Å": 3.91, "in_the_perfect_film": "O at 2.08, 2.11, 2.14, 2.17 and 2.24 Å; nearest metal In at 3.15 Å", "moved_from_there_Å": 0.23, "s_electrons_gained_in_r²SCAN": 0.22, "in_the_perfect_film_in_r²SCAN": {"C_Q_MHz": 297, "η": 0.77}, "C_Q_MHz": {"r²SCAN": -343, "LAK": -362, "HSE06": -361}, "η": {"r²SCAN": 0.21, "LAK": 0.18, "HSE06": 0.21}}], "other_atoms_within_4_Å": {"columns": "the atom (and its neighbours), its distance from the defect in Å, C_Q in MHz in the perfect film in r²SCAN, the same here in r²SCAN, LAK and HSE06, and η here in r²SCAN", "rows": ["O 82 (In2Zn) 1.67 4.29 3.89 3.68 4.06 0.73", "Zn 49 (4 O) 2.52 17.9 16.6 17.1 16.8 0.44", "Zn 57 (3 O, was 4 O) 2.52 24.0 46.3 47.0 46.8 0.62", "Zn 40 (5 O) 2.58 9.1 -10.1 -10.3 -10.5 0.82", "In 13 (4 O, was 5 O) 2.59 -143 -136 -130 -144 0.96", "In 28 (6 O, was 5 O) 2.64 142 82 80 86 0.90", "O 91 (InZn4) 2.67 3.09 3.23 3.18 3.26 0.58", "Zn 51 (4 O) 2.75 50.3 41.5 42.4 41.5 0.19", "O 123 (InZn3) 3.02 -1.70 -1.68 -1.56 -1.79 0.59", "O 142 (InZn3) 3.12 2.83 1.73 1.67 1.77 0.58", "O 118 (In2Zn2) 3.13 -3.28 -2.71 -2.57 -2.81 0.76", "O 128 (In2Zn2) 3.19 -0.66 -1.11 -0.95 -1.22 0.68", "O 83 (In2Zn2) 3.35 1.52 1.65 1.55 1.67 0.75", "O 122 (InZn3) 3.38 2.88 1.95 1.81 2.08 0.44", "In 6 (6 O) 3.43 204 -157 -156 -165 0.92", "O 133 (In2Zn2) 3.57 2.51 3.18 3.00 3.32 0.21", "Zn 38 (4 O) 3.58 22.4 -21.9 -22.2 -22.7 0.99", "O 76 (In3Zn) 3.86 2.46 2.38 2.26 2.45 0.39"]}, "run_times": ["r²SCAN ground state, with core levels and field gradients, in VASP, 2 runs (162 to 163 atoms): 575 to 647 s each on 16 vCPUs (AMD EPYC, Intel Xeon).", "LAK ground state, with core levels and field gradients, in VASP (163 atoms): 663 s on 16 vCPUs (Intel Xeon).", "HSE06 ground state, with core levels and field gradients, in VASP (163 atoms): 3,515 s on 16 vCPUs (AMD EPYC)."]}